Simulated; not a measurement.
{"formula": "AgSO3F", "space_group": "C2/m", "property": "band gap", "method": {"name": "HSE06, without phonons or spin–orbit coupling, but for the values that name the coupling", "program": "dft", "known_error": "In our tests on crystals other than halides to which it gave 4 to 6 eV, HSE06 missed 14 measured band gaps by 0.4 eV on average, nearly always too narrow, and 28 edges of absorption by as much, either way."}, "notes": ["HSE06's band edges were sought on its k-mesh, at points where the ground state's bands lie at or near their edges, and where its own levels pointed to a narrower gap. So a place that symmetry doesn't fix is usually taken from those bands, and is only rough.", "Coordinates of k are in the reciprocal axes of the conventional cell."], "structure": {"cell": {"a": 9.237, "b": 7.799, "c": 4.599, "beta": 99.46}, "sites": [["Ag", "4g", 0, 0.2517, 0], ["S", "4i", 0.273, 0, 0.3669], ["O", "4i", 0.116, 0, 0.2631], ["O", "8j", 0.1532, 0.3425, 0.6859], ["F", "4i", 0.2843, 0, 0.7172]], "relaxed_in": "r²SCAN+rVV10", "starting_structure": "a calculated one from the Open Quantum Materials Database"}, "values": {"band_gap_eV": 4.67, "gap_type": "indirect", "valence_top_at": "near k = (0.15, 0, −0.47)", "conduction_bottom_at": "Γ", "least_direct_gap_eV": 4.71, "least_direct_gap_at": "Γ", "band_gap_with_spin_orbit_eV": 4.61}, "ground_state": {"method": "r²SCAN+rVV10", "program": "dft", "energy_above_hull_meV_per_atom": 20, "band_gap_eV": 3.15, "magnetic_order": "none"}, "notes_on_the_results": {"notes": ["The gap with spin–orbit coupling is HSE06's, less the 0.06 eV that the coupling takes from the gap in r²SCAN on this structure.", "The remaining notes are on the crystal's structure and ground state.", "The crystal lies 20 meV per atom above another structure of this formula, one from the Materials Project in space group P2_1."]}, "run_times": {"this_property": ["HSE06 single point with band energies (12 atoms, 36 k-points, bands at 5 k-points): 14 s on 16 vCPUs (AMD EPYC).", "r²SCAN single point, 2 runs (12 atoms): 9 s (64 k-points) and 19 s (252 k-points) on 4 vCPUs (AMD EPYC).", "r²SCAN single point with band energies (12 atoms, 64 k-points, bands at 118 k-points): 8 s on 16 vCPUs (AMD EPYC).", "r²SCAN single point with band energies, 2 runs (12 atoms, 64 k-points): 10 s (bands at 21 k-points) and 10 s (bands at 15 k-points) on 4 vCPUs (AMD EPYC).", "r²SCAN+SOC single point with band energies (12 atoms, 64 k-points, with a search for the band edges over many further k-points): 11 s on 16 vCPUs (AMD EPYC).", "Together these used 12 vCPU-minutes.", "Of these, the runs added for a study of the band edges with spin–orbit coupling (methods run: r²SCAN, r²SCAN+SOC) used 8.3 vCPU-minutes.", "A calculation may also rest on runs that weren't added for it."]}}